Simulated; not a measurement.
{"formula": "AuAsTe", "space_group": "Pca2_1", "property": "piezoelectric response", "method": {"name": "r²SCAN+rVV10, from the Berry phases and stresses of strained cells, the Born charges and the vibrations at Γ, at 0 K, with the response to a field in r²SCAN", "program": "dft", "known_error": "In our tests of r²SCAN on three crystals like wurtzite, d₃₃ was 2 to 20% from the measured one, and a soft crystal's coefficients, or those whose electrons' and atoms' parts largely cancel, can be much further off."}, "notes": ["The coefficients are the independent ones of one domain, in Voigt's notation, with x along a and y in the plane of a and b. e is for a held strain, and d for a free crystal. Both change sign in the inverted crystal.", "The values leave out spin–orbit coupling.", "The remaining notes are on the crystal's structure and ground state.", "Without spin–orbit coupling, a narrow gap in r²SCAN+rVV10 of a compound of Sb, Te, Hg or Tl can be too wide as well as too narrow."], "caution": "Some of these results are doubtful; see the notes after them.", "structure": {"cell": {"a": 8.308, "b": 6.221, "c": 6.029}, "sites": [["Au", "4a", 0.0042, 0.2318, 0], ["As", "4a", 0.103, 0.1261, 0.3799], ["Te", "4a", 0.1007, 0.636, 0.0986]], "relaxed_in": "r²SCAN+rVV10", "starting_structure": "a calculated one from the Alexandria database"}, "values": {"largest_longitudinal_e_C_per_m2": 0.21, "largest_longitudinal_d_pC_per_N": 2.8, "largest_shear_d_pC_per_N": 5.0, "size_of_hydrostatic_d_pC_per_N": 1.2, "largest_longitudinal_g_mV_m_per_N": 12.6, "largest_thickness_coupling_k2_percent": 0.2, "largest_shear_thickness_coupling_k2_percent": 0.5, "largest_clamped_film_e31f_C_per_m2": 0.14, "largest_harvesting_figure_GPa": 0.1, "e_C_per_m2": {"e15": 0.02, "e24": 0.2, "e31": -0.04, "e32": 0.05, "e33": 0.16}, "d_pC_per_N": {"d15": 1.8, "d24": 5.0, "d31": -3.9, "d32": 0.5, "d33": 2.2}, "elastic_constants_GPa": {"C11": 29.9, "C12": 20.6, "C13": 30.5, "C22": 149, "C23": 24.3, "C33": 121, "C44": 39.3, "C55": 11.9, "C66": 6.1}}, "ground_state": {"method": "r²SCAN+rVV10", "program": "dft", "energy_above_hull_meV_per_atom": 33, "magnetic_order": "none"}, "notes_on_the_results": {"notes": ["The longitudinal e is largest in size along (x, y, z) = (0.00, 0.69, 0.73), at +0.21 C/m². Of that, +0.28 comes from the electrons with the atoms held, and −0.07 from the atoms' shifts, to which the vibration at 77 cm⁻¹ (69% Te and 26% As, by kinetic energy) gives −0.08.", "A plate's most nearly longitudinal thickness vibration has a coupling k² of up to 0.2%, with the plate's normal along (x, y, z) = (0.00, 0.63, 0.78). Along it, the static permittivity with the cell held is 24.7, and the stiffness against stretching is 117 GPa. A shear thickness vibration's k² is up to 0.5%, with the normal along b. Its motion is along (x, y, z) = (0.00, 0.00, 1.00), with an e of 0.20 C/m² in size and a stiffness at zero field of 39.3 GPa. The static permittivity along that normal is 24.4.", "In a film that its substrate holds in the plane, the transverse coefficient e₃₁,f, which is the charge on its faces for a stretch in the plane, is up to 0.14 C/m² in size, with the film's normal along (x, y, z) = (0.00, 0.83, 0.55). With that normal, e₃₁,f is −0.14 C/m² for a stretch along (x, y, z) = (0.00, −0.55, 0.83), against −0.07 for one across that. Of the −0.14, +0.07 comes from the electrons with the atoms held, and −0.21 from the atoms' shifts. The harvesting figure e₃₁,f²/ε is up to 0.10 GPa, with the normal along (x, y, z) = (0.00, 0.83, 0.55), where the film's relative permittivity is 24.6.", "In size, the largest longitudinal d is 2.8 pC/N, along (x, y, z) = (0.00, 0.66, 0.75). The largest voltage coefficient g of a plate with electrodes on its faces, which is d over the free crystal's permittivity, both along its normal, is 12.6 mV m/N, along (x, y, z) = (0.00, 0.67, 0.75). The largest shear coefficient of any cut is 5.0 pC/N in size, with the field along b, and the shear in a plane that contains the field. The hydrostatic coefficient, which is the polarisation that an equal pressure on all sides gives, is 1.2 pC/N in size. For a field along the polar axis, in whichever sense gives the larger result, the least of the three principal strain coefficients is −2.2 pC/N.", "The lowest vibration at Γ, at 20 cm⁻¹, is too near zero to tell whether the crystal would distort."]}, "run_times": {"this_property": ["r²SCAN+rVV10 finite-difference Γ-point phonons with their ground state (12 atoms, 108 k-points): 7.2 min on 16 vCPUs (Intel Xeon).", "r²SCAN DFPT permittivity and Born charges with their ground state (12 atoms, 108 k-points, 256-point k-mesh for the density and further k-points of its own for the field's response): 4.7 min on 16 vCPUs (Intel Xeon).", "r²SCAN+rVV10 single point with Berry-phase polarisation, 7 runs (12 atoms, 384 k-points): 30 to 80 s each on 16 vCPUs (Intel Xeon), summing to 7.0 min.", "Together these used 5.0 vCPU-hours."]}}